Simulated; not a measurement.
{"formula": "NbNiRu", "space_group": "Amm2", "property": "relaxed structure and formation energy", "method": {"name": "r²SCAN", "program": "dft", "known_error": "On magnetic metals in our tests, it missed measured formation enthalpies by 0.08 eV per atom and volumes by 2% on average. Its competing phases and elements may have used any of our builds. Put on one zero, their energies agreed within 0.13 meV per atom in nine of ten, but about one magnetic run in fifty ended in another state."}, "notes": ["A learned potential took the relaxation's first steps, and DFT finished it. No distortion of lower symmetry was looked for, except any that an order of spins or orbitals brings, so the crystal may be unstable against one.", "The hull is built from a list of measured and predicted phases of these elements, in the same method. Most of those were relaxed by a learned potential and then loosely by DFT, which in a few left the potential's cell as it was.", "In our tests the cohesive energies of 22 transition metals missed by 0.4 eV per atom on average, and a compound carries its elements' errors in proportion.", "The states at the Fermi level are averaged over about 0.1 eV.", "A label such as Nb1 counts that element's sites, in the structure's order.", "The formation energy is relative to bcc Nb, ferromagnetic fcc Ni and hcp Ru.", "Our list of phases has no other structure of this formula, so none was compared."], "caution": "Some of these results are doubtful; see the notes after them.", "structure": {"cell": {"a": 3.789, "b": 3.731, "c": 11.765}, "sites": [["Nb", "2a", 0, 0, 0], ["Nb", "2a", 0, 0, 0.3096], ["Ni", "2b", 0.5, 0, 0.1519], ["Ni", "2b", 0.5, 0, 0.4889], ["Ru", "2a", 0, 0, 0.6493], ["Ru", "2b", 0.5, 0, 0.8185]], "relaxed_in": "r²SCAN", "before_relaxation": {"source": "a calculated one from the Alexandria database", "space_group": "Amm2", "cell": {"a": 3.817, "b": 3.783, "c": 11.875}, "sites": [["Nb", "2a", 0, 0, 0], ["Nb", "2a", 0, 0, 0.3106], ["Ni", "2b", 0.5, 0, 0.1532], ["Ni", "2b", 0.5, 0, 0.4889], ["Ru", "2a", 0, 0, 0.6501], ["Ru", "2b", 0.5, 0, 0.8194]]}}, "values": {"formation_energy_eV_per_atom": -0.238, "energy_above_hull_meV_per_atom": 51, "cohesive_energy_eV_per_atom": 6.03, "band_gap_eV": 0.0, "states_at_fermi_level_per_eV_per_atom": 0.76, "unenhanced_sommerfeld_coefficient_mJ_per_K2_per_mol_of_atoms": 1.78, "density_g_per_cm3": 10.09, "volume_Å3_per_atom": 13.86, "magnetic_order": "ferromagnetic", "kind_of_order_is_decided_in_this_method": false, "net_moment_μB_per_formula_unit": 0.16, "dimensions_of_bonding": 3, "is_polar": true, "nearest_neighbours_Å": {"Nb–Ru": 2.56, "Nb–Ni": 2.6}, "neighbours": {"Nb1": "4 Ru (2 at 2.56 and 2 at 2.85 Å), 6 Ni (2 at 2.60 and 4 at 2.66 Å) and 2 Nb at 2.92 Å [cuboctahedron]", "Nb2": "4 Ni (2 at 2.65 and 2 at 2.84 Å), 6 Ru (2 at 2.65 and 4 at 2.66 Å) and 2 Nb at 2.92 Å [cuboctahedron]", "Ni1": "4 Nb (2 at 2.60 and 2 at 2.65 Å), 6 Ru (4 at 2.66 and 2 at 2.71 Å) and 2 Ni at 2.68 Å [cuboctahedron]", "Ni2": "6 Nb (4 at 2.66 and 2 at 2.84 Å), 4 Ru (2 at 2.67 and 2 at 2.74 Å) and 2 Ni at 2.68 Å [cuboctahedron]", "Ru1": "4 Nb (2 at 2.56 and 2 at 2.65 Å), 6 Ni (4 at 2.66 and 2 at 2.67 Å) and 2 Ru at 2.75 Å [cuboctahedron]", "Ru2": "6 Nb (4 at 2.66 and 2 at 2.85 Å), 4 Ni (2 at 2.71 and 2 at 2.74 Å) and 2 Ru at 2.75 Å [cuboctahedron]"}, "lowest_mixture_of_other_formulas": [{"formula": "NbNi3", "space_group": "Pmmn", "share_of_atoms": 0.444, "formation_energy_eV_per_atom": -0.281, "structure_is_from": "the Materials Project"}, {"formula": "Nb3Ru5", "space_group": "Pbam", "share_of_atoms": 0.444, "formation_energy_eV_per_atom": -0.292, "structure_is_from": "our own calculations"}, {"formula": "NbRu", "space_group": "Immm", "share_of_atoms": 0.111, "formation_energy_eV_per_atom": -0.309, "structure_is_by_analogy": true}], "energy_above_that_mixture_meV_per_atom": 51}, "notes_on_the_results": {"notes": ["The magnetic order is undecided, since the lowest states are too close to rank with confidence. DFT often gives a metal weak moments that the real one lacks, so this one's may not be real."]}, "run_times": {"relaxation_and_ground_state": ["The learned potential PET-OMat, first guess at the structure, which DFT may not use (6 atoms): 11 s on 4 vCPUs (AMD EPYC).", "r²SCAN single point, 12 runs: from 8 s (6 atoms, 400 k-points, light settings) to 62 s (12 atoms, 200 k-points, spin-polarised, light settings) on 4 vCPUs (AMD EPYC), summing to 6.2 min.", "r²SCAN single point, 2 runs (12 atoms, spin-polarised, light settings): 23 s (200 k-points) and 30 s (270 k-points) on 16 vCPUs (AMD EPYC).", "r²SCAN relaxation, 3 runs (6 atoms): from 14 s (1,080 k-points, 5 steps) to 25 s (1,080 k-points, spin-polarised, 4 steps) on 16 vCPUs (AMD EPYC), summing to 57 s.", "r²SCAN single point with band energies (6 atoms, 1,080 k-points, bands at 415 k-points, spin-polarised): 18 s on 16 vCPUs (AMD EPYC).", "Together these used 60 vCPU-minutes."]}}